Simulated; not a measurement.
{"property": "capture of carriers at a defect's level", "host": "wurtzite ZnO", "formula": "ZnO", "space_group": "P6_3mc", "defect": "N on a site of O next to a vacancy of Zn", "symbol": "N_O–v_Zn", "level": "(+3/+2)", "method": "Every value is calculated by DFT, and not measured, in our plane-wave PAW DFT code. Each is under its method's name: the screened hybrid HSE06; DD-r²SCAN, which is r²SCAN with a share of 1/ε∞ = 0.229 of unscreened exact exchange; the middle-range hybrid HISS; or plain r²SCAN, whose gap is too narrow. The cell has 140 sites, on r²SCAN's lattice, with one mean-value k-point and smooth cutoffs centred on 510 eV (HSE06 and HISS) and 540 eV (DD-r²SCAN and r²SCAN). Each charge's start came from a search of many sites, shapes and spins in r²SCAN and HSE06, on an earlier build. HSE06 relaxed those starts. To find two states that a downhill path joins, one charge's structure is then given the other charge and relaxed. Each method relaxed both states at those spins, and followed each along the line through the minima, with closed shells kept unpolarised. Lower electronic states were searched for at both minima's structures, and not at the other points. The points take a looser SCF tolerance than the default, which moved a test's energy by under 0.2 meV. Where the carrier leaves its orbital on the defect, the difference of the two curves is extended as a straight line. Levels have Kumagai and Oba's correction (Phys. Rev. B 89, 195205), and count from that method's own band edges. The ions beyond the cell are added, as a second vibration that a point charge displaces, to the relaxation energies, Huang–Rhys factors, light, barriers and cross-sections. Cross-sections follow Alkauskas, Yan and Van de Walle (Phys. Rev. B 90, 075202), on each method's anharmonic curves. All take HSE06's electron–phonon coupling with the bands within 26 meV of the edge, uncorrected for the cell's charge, and a point charge's Sommerfeld factor at HSE06's harmonic mean mass. That analysis is by our own code. There is no spin–orbit coupling, dispersion term, vibrational entropy or narrowing of the gap by vibrations.", "lab_check": {"result": "This kind missed most of the marks that were set before it was compared with measurements. Only its levels passed. The figures are HSE06's, mostly for Si, Ge and GaN, and no gate oxide or silicon nitride was checked.", "levels": "Passed in HSE06 and DD-r²SCAN, and missed in the other two. 55 of 57 were found, and missed by 0.13 eV on average (10% of the gap), and by up to 0.67. DD-r²SCAN's missed by 0.13, HISS's by 0.18 and r²SCAN's by 0.28. Differences within a host missed by 0.14 eV, which is 90% of their mean size, though those over 0.2 eV had the right sign in 93% of pairs. The only three in oxides (Ga₂O₃ and ZnO) were all about 0.4 eV too shallow (34 to 71% of their depth). HSE06's gaps of GaN and AlN are 8% too narrow, and the other hybrids' 5 to 16% too wide. Oxides' gaps may be further off.", "relaxation_energies": "Missed. 20 were too large by 0.17 eV on average (53% of the measured mean), as an offset and not a factor, and the other hybrids' were larger still. In GaN about 0.07 eV of that comes from how the measured ones are defined. Changes within a host were good to 28%, and those over 0.1 eV had the right sign in 96% of pairs. Ten phonon energies were 37% too low, largely as they leave out the ions beyond the cell.", "light": "Missed. All 16 energies were too low, by 0.45 eV on average (17%; DD-r²SCAN's missed by 12% and HISS's by 11%) and by up to 1.3 in ZnO, though changes over 0.2 eV within a host all had the right sign. Ten widths in GaN were within 11% on average, but their order was unreliable.", "cross_sections": "Missed badly. 30 of 44 got a value. The 16 that release under three times their relaxation energy were off by a median factor of 10, and by up to 10⁵. The other 14 were off by a median factor of about 6,000, and by up to 10¹⁰ or more, nearly all too low, as were all 7 at attractive centres.", "barriers": "Missed. The cross-sections' own had a value for only 11, which missed by 0.02 eV on average, or as much as their size. Of the 16 classical barriers on the curves, 8 were under 0.1 eV, and the rest were 0.12 to 2.3 eV. So a high barrier or a small cross-section here doesn't show that the real capture is slow."}, "known_error": "A random sample, of 69 levels of 25 defects, was repeated in HSE06 in a cell about twice as large, at one k-point. In gaps over 2 eV the levels moved by 0.3% of the gap on average, the relaxation energies by 1.5% of their mean and the barriers by 5% of theirs. In narrower gaps those were 1.3%, 7% and 27%, the last mostly in a few cases. Cross-sections typically moved under twofold, but at worst by over 10⁵ (in Ge). By the later, fuller set of those repeats, about one in nine distances between the minima, and one in seven Huang–Rhys factors, moved by 10% or more. Searching 26 crossings in all coordinates changed their barriers by about 20% of their mean, and lowered 5 by over 0.1 eV. In a small cell, VASP's HSE06 repeated 172 sums of the two relaxation energies to 0.3% of their mean in the wider gaps, and to 0.5% in the narrower. In one more it ended in another electronic state, and was 55% higher. A barrier that rests on an extended curve is rough. Searching 61 defects again, with three times the random moves, found a lower state at 7 of their 183 stable charges (4%).", "definitions": "Q is the mass-weighted distance along the straight line from the higher charge's minimum (x = 0) to the lower's (x = 1). A charge's relaxation energy is its energy at the other's structure above its own minimum. Its phonon energy is from the cell's curvature along Q about that minimum, and its Huang–Rhys factor counts the phonons in its relaxation. A barrier on the curves is the least classical energy at which the two states meet, with the carrier at its band's edge. Tunnelling or a crossing off the line can make a real activation energy far lower, and a repulsive centre's field adds to it. Marcus's is (released − λ)²/4λ, for the mean relaxation energy λ, where the two are within twofold. A capture is inverted if it releases more than the final charge's relaxation energy. Light's energies are vertical ones, between the level and that band's edge. They're given where they lie in the gap and both charges keep the carrier on the defect, and don't show that it glows. A width is at half height, for a Gaussian. It takes one vibration along the line for all those in the cell, and so is narrower than they would give wherever soft and stiff ones both take part. A cross-section is for direct capture by many phonons alone, into one final structure, and is the coefficient over √(3kT/m), with the density-of-states mass. It leaves out capture through excited or hydrogen-like states, other vibrations, Auger capture and light, so a real one can be far larger. The carrier is taken to be in its band, though many oxides trap holes by themselves. A host's atom between the sites, with an empty site beside it, has sometimes just swung aside by about 1 Å, with its bonds whole. A small v is a vacancy.", "notes_with_values_in_HSE06_unless_they_name_another_method": ["Some of these results are doubtful; see the notes after them."], "band_gap_eV": {"HSE06": 2.54, "DD-r²SCAN": 3.35, "HISS": 3.46, "r²SCAN": 1.26}, "level_above_valence_band_eV": {"HSE06": 1.33, "DD-r²SCAN": 1.61, "HISS": 1.72, "r²SCAN": 0.38}, "distance_between_the_minima_u½Å": {"HSE06": 3.95, "DD-r²SCAN": 3.9, "HISS": 3.92, "r²SCAN": 3.45}, "longest_move_of_an_atom_Å": {"HSE06": 0.26, "DD-r²SCAN": 0.26, "HISS": 0.27, "r²SCAN": 0.21}, "part_of_each_relaxation_energy_from_ions_beyond_the_cell_eV": 0.21, "states": [{"charge": 3, "net_spin_μB": 0, "structure_in_HSE06": "One N lies between the sites, with 2 O at 1.24 Å and 1 Zn at 2.25 Å. A 4-fold site of O is empty, 3.00 Å from the N. A 4-fold site of Zn is empty, 1.26 Å from the N. The two empty sites are 1.97 Å apart. Of the host's other atoms, these have drawn apart: Zn–O from 1.97 to 3.16 Å and Zn–O from 1.97 to 3.05 Å.", "relaxation_energy_eV": {"HSE06": 1.38, "DD-r²SCAN": 1.45, "HISS": 1.56, "r²SCAN": 1.04}, "phonon_energy_meV": {"HSE06": 25, "DD-r²SCAN": 27, "HISS": 27, "r²SCAN": 26}, "Huang_Rhys_factor": {"HSE06": 49.0, "DD-r²SCAN": 50.0, "HISS": 53.0, "r²SCAN": 35.0}}, {"charge": 2, "net_spin_μB": 1, "structure_in_HSE06": "One N lies between the sites, with 2 O at 1.34 to 1.35 Å and 1 Zn at 2.07 Å. A 4-fold site of O is empty, 3.11 Å from the N. A 4-fold site of Zn is empty, 1.36 Å from the N. The two empty sites are 1.97 Å apart. Of the host's other atoms, these have drawn apart: Zn–O from 1.97 to 3.08 Å and Zn–O from 1.97 to 2.93 Å.", "relaxation_is_a_rough_one_from_an_extended_curve_in": "HSE06, DD-r²SCAN, HISS and r²SCAN", "relaxation_energy_eV": {"HSE06": 1.44, "DD-r²SCAN": 1.63, "HISS": 1.73, "r²SCAN": 1.2}, "phonon_energy_meV": {"HSE06": 30, "DD-r²SCAN": 31, "HISS": 32, "r²SCAN": 29}, "Huang_Rhys_factor": {"HSE06": 44.0, "DD-r²SCAN": 50.0, "HISS": 51.0, "r²SCAN": 37.0}}], "electron_capture": {"reaction": "N_O–v_Zn(+3) + e⁻ → N_O–v_Zn(+2)", "centre": "attractive", "energy_released_eV": {"HSE06": 1.21, "DD-r²SCAN": 1.74, "HISS": 1.74, "r²SCAN": 0.88}, "barrier_rests_on_an_extended_curve_in": "HSE06, DD-r²SCAN, HISS and r²SCAN", "barrier_on_the_curves_eV": {"HSE06": 0.01, "DD-r²SCAN": 0.0, "HISS": 0.0, "r²SCAN": 0.02}, "Marcus's_barrier_eV": {"HSE06": 0.01, "DD-r²SCAN": 0.01, "HISS": 0.0, "r²SCAN": 0.01}, "absorbed_light_that_frees_the_carrier_eV": {"DD-r²SCAN": 3.19, "HISS": 3.3}, "direct_multiphonon_cross_section_at_300_K_cm²": {"HSE06": 1.7e-14, "DD-r²SCAN": 2.4e-14, "HISS": 2.3e-14, "r²SCAN": 8.4e-15}, "its_range_among_the_hybrids_in_decades": 0.1, "in_HSE06": {"coupling_eV_per_u½Å": 0.0082, "coupling_taken_at": "N_O–v_Zn(+2)", "Sommerfeld_factor_at_300_K": 27.0, "coefficient_at_300_K_cm³_per_s": 4e-07, "cross_section_cm²": {"150 K": 3.6e-14, "450 K": 1.1e-14}, "its_activation_energy_near_300_K_eV": -0.03}}, "hole_capture": {"reaction": "N_O–v_Zn(+2) + h⁺ → N_O–v_Zn(+3)", "centre": "repulsive", "energy_released_eV": {"HSE06": 1.33, "DD-r²SCAN": 1.61, "HISS": 1.72, "r²SCAN": 0.38}, "barrier_on_the_curves_eV": {"HSE06": 0.0, "DD-r²SCAN": 0.01, "HISS": 0.01}, "Marcus's_barrier_eV": {"HSE06": 0.0, "DD-r²SCAN": 0.0, "HISS": 0.0, "r²SCAN": 0.12}, "emitted_light_eV": {"DD-r²SCAN": 0.16, "HISS": 0.16}, "no_cross_section": "No usable electron–phonon coupling was obtained."}, "agreement_between_methods": {"the_level_lies": {"in the gap's upper half": "HSE06", "in the gap's lower half": "DD-r²SCAN, HISS and r²SCAN"}, "the_lower_barrier_on_the_curves_is": {"neither, within 0.05 eV or both too high": "HSE06, DD-r²SCAN and HISS", "the electron's": "r²SCAN"}, "the_electron's_capture_is": {"not inverted": "HSE06 and r²SCAN", "inverted": "DD-r²SCAN and HISS"}, "the_hole's_capture_is": {"not inverted": "HSE06 and r²SCAN", "inverted": "DD-r²SCAN and HISS"}, "range_of_λ_among_the_hybrids_as_percent_of_its_mean": 15}, "atoms_in_HSE06": {"orbital_that_takes_the_carrier": "By Löwdin's projections at x = 0.5 and one k-point, which can make like atoms differ, it has 48% on N1 (mostly p), 20% on O1 (mostly p) and 19% on O2 (mostly p), and 1% on the half of the atoms that is furthest from the defect.", "bonds_and_near_distances_that_change_most_Å_from_+3_to_+2": ["Zn6–O1 2.506 → 2.090", "Zn8–O2 2.436 → 2.116", "O3–O1 3.066 → 3.310", "Zn7–O1 2.288 → 2.106", "Zn1–N1 2.254 → 2.072", "O2–O3 2.991 → 3.166", "O2–Zn5 2.273 → 2.112", "O3–N1 2.736 → 2.876", "O2–N1 1.244 → 1.346"], "columns": "atom | place at x = 0, in Å from the defect's middle | move to x = 1, in Å | moments at x = 0 and 1, in μB | Bader charges likewise", "nearest_atoms": ["N1 | 1.33 0.38 -0.06 | 0.11 0.03 0.00 | 0.00 0.57 | 0.52 0.18", "O1 | 0.83 -0.70 -0.41 | 0.12 -0.04 -0.13 | 0.00 0.17 | -0.65 -0.80", "O2 | 0.69 1.42 -0.31 | 0.01 0.08 -0.06 | 0.00 0.16 | -0.67 -0.81", "O3 | 0.15 0.29 2.41 | -0.03 -0.01 0.09 | 0.00 0.01 | -1.28 -1.28", "Zn1 | 3.52 0.45 0.47 | -0.07 0.01 -0.04 | 0.00 0.02 | 1.29 1.29", "Zn2 | -3.42 0.45 0.49 | -0.01 0.00 0.00 | 0.00 0.00 | 1.27 1.27", "Zn3 | -1.48 -2.91 0.47 | 0.01 0.01 0.00 | 0.00 0.00 | 1.27 1.27", "Zn4 | -1.48 -0.68 -2.78 | 0.01 0.01 -0.01 | 0.00 0.00 | 1.29 1.28", "Zn5 | 1.96 3.15 0.42 | -0.07 -0.07 -0.05 | 0.00 0.00 | 1.31 1.31", "Zn6 | 1.75 -0.71 -2.75 | -0.05 0.00 0.25 | 0.00 0.02 | 1.31 1.32", "Zn7 | 1.70 -2.65 0.39 | -0.03 0.15 -0.05 | 0.00 0.01 | 1.32 1.32", "Zn8 | 0.17 2.12 -2.58 | 0.05 -0.07 0.23 | 0.00 0.01 | 1.32 1.32"]}, "curves_in_HSE06": {"columns": "x | Q in u½Å | the cell's energy in eV above its own minimum, of N_O–v_Zn(+3) | of N_O–v_Zn(+2). Brackets mark a point that the curve leaves out, as one charge's electrons are changing their state there or before it, and a dash one that wasn't obtained.", "points": ["-1.44 | -5.69 | 2.608 | (3.516)", "-1.07 | -4.21 | 1.407 | (2.324)", "-0.70 | -2.78 | 0.605 | (1.530)", "-0.34 | -1.36 | 0.142 | (1.072)", "0.00 | 0.00 | 0.000 | (0.928)", "0.25 | 0.99 | 0.074 | 0.781", "0.50 | 1.97 | 0.296 | 0.375", "0.75 | 2.96 | 0.663 | 0.099", "1.00 | 3.95 | 1.175 | 0.000", "1.30 | 5.14 | 1.991 | 0.168", "1.56 | 6.16 | 2.892 | 0.634", "1.80 | 7.12 | 3.983 | 1.443", "2.03 | 8.04 | (5.336) | 2.655"]}, "host_crystal": {"primitive_cell_Å": ["3.2354 0.0000 0.0000", "-1.6177 2.8020 0.0000", "0.0000 0.0000 5.2115"], "supercell_matrix": [[2, 4, -1], [1, -3, -1], [-4, -3, -1]], "nearest_image_Å": 12.4, "means_over_directions_in_r²SCAN": {"optical_permittivity": 4.36, "static_permittivity": 9.08, "mean_longitudinal_optical_phonon_meV": 70}, "masses_of_one_band_and_valley_in_HSE06": {"electron": {"density_of_states": 0.25, "harmonic_mean": 0.25}, "hole": {"density_of_states": 1.7, "harmonic_mean": 0.7}}}, "notes_on_the_results": {"notes_with_values_in_HSE06_unless_they_name_another_method": ["In N_O–v_Zn(+3), N has left its site.", "The search for starts, in HSE06 or r²SCAN, met a state a little under its own lowest N_O–v_Zn(+3), at this charge or another, in which the host had rearranged further or another defect had formed. That state wasn't taken as a start.", "This N_O–v_Zn(+2) lies 0.41 eV above the lowest that was found at that charge, which is no longer the defect as it's named. The level between the two charges' lowest states is at 0.93 eV from the valence band's edge.", "In N_O–v_Zn(+2), N has left its site.", "N_O–v_Zn(+2) is never the lowest charge among the forms that keep its name (a negative U), by at least 0.13 eV: +3 and +1 are equal at 1.21 eV from the valence band's edge.", "The search for starts, in HSE06 or r²SCAN, met a state well under its own lowest N_O–v_Zn(+2), at this charge or another, in which the host had rearranged further or another defect had formed. That state wasn't taken as a start."]}, "run_times": ["HSE06 relaxation and search for lower electronic states in our DFT code, 3 runs (139 atoms): 20 to 32 s each on one H100.", "HSE06 in our DFT code: both charges' relaxations, the points of both curves, and the searches for lower electronic states (139 atoms): 153 s on one H100.", "HSE06 relaxation of the perfect supercell, and band edges in the primitive cell, in our DFT code (140 atoms): 13 s on one H200.", "HSE06 electron–phonon couplings with the band edges in our DFT code (139 atoms): 72 s on one H100.", "DD-r²SCAN in our DFT code: both charges' relaxations, the points of both curves, and the searches for lower electronic states (139 atoms): 205 s on one H100.", "DD-r²SCAN relaxation of the perfect supercell, and band edges in the primitive cell, in our DFT code (140 atoms): 17 s on one H200.", "HISS in our DFT code: both charges' relaxations, the points of both curves, and the searches for lower electronic states (139 atoms): 206 s on one H100.", "HISS relaxation of the perfect supercell, and band edges in the primitive cell, in our DFT code (140 atoms): 26 s on one H200.", "r²SCAN in our DFT code: both charges' relaxations, the points of both curves, and the searches for lower electronic states (139 atoms): 882 s on 32 vCPUs (AMD EPYC 9755).", "r²SCAN relaxation of the perfect supercell, and band edges in the primitive cell, in our DFT code (140 atoms): 12 s on 32 vCPUs (AMD EPYC)."]}